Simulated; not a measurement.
{"formula": "Ca3MgSn2", "space_group": "Ibam", "property": "lattice thermal conductivity", "of": {"temperature_K": 300}, "method": {"name": "the phonons' Boltzmann equation with three-phonon, four-phonon and isotope scattering, and wave-like tunnelling between branches, on forces from r²SCAN", "program": "The DFT code, phono3py 4.13 and FourPhonon 1.3, with our own scripts for the force constants", "known_error": "In our test of r²SCAN near 300 K on 44 crystals that are bonded in three dimensions, it lay typically 13% above single crystals' measured values and 50% above polycrystals', and one in ten was off by a factor of 2."}, "notes": ["Ca and Mg are ordered here on sites with like surroundings, over which a real sample may mix them at random. The conductivity is the ordered model's. Scattering by disorder is left out, so the disordered alloy's may be several times lower, above all where it mixes unlike masses.", "The conductivity is a mean over directions, for the perfect lattice as it is at 0 K, whether or not that survives to this temperature.", "The force constants were fitted to the forces in 118 randomly displaced supercells, with Born charges found by perturbation theory with r²SCAN.", "The strongest bonds set the cubic forces' share, which says little of a loosely held atom.", "The carriers' medians are weighted by the heat that each mode carries, and that of the free path needn't be the product of the other two. These medians follow whichever modes still carry the heat, so more scattering can raise them.", "Branches are counted from the lowest at each wavevector.", "The phonons' mesh has 810 wavevectors, and a listed mode's share of the heat is that of all its equivalent wavevectors together. The modes nearest Γ also stand for the longer waves that the mesh misses, so their shares, and those of the lowest frequencies, depend on the mesh.", "Tunnelling between branches is in the conductivity, and is left out of the shares of the heat and of the medians.", "An element's sites are numbered in the order in which the structure lists them.", "Wavevectors q are in the reciprocal axes of the conventional cell.", "The values leave out spin–orbit coupling."], "caution": "The crystal's structure or ground state is in some doubt; see the notes after the results.", "structure": {"cell": {"a": 6.885, "b": 15.825, "c": 6.721}, "sites": [["Ca", "4a", 0, 0, 0.25], ["Ca", "8j", 0.2206, 0.3229, 0], ["Mg", "4b", 0.5, 0, 0.25], ["Sn", "8j", 0.24, 0.6217, 0]], "relaxed_in": "r²SCAN", "starting_structure": "a calculated one from the Alexandria database"}, "values": {"conductivity_W_per_m_K": 2.1, "conductivity_by_axis_W_per_m_K": {"a": 1.9, "b": 1.9, "c": 2.5}, "isotopically_pure_conductivity_W_per_m_K": 2.1, "conductivity_in_100_nm_grains_W_per_m_K": 1.5, "conductivity_by_axis_within_one_100_nm_grain_W_per_m_K": {"a": 1.4, "b": 1.2, "c": 1.9}, "frequency_below_which_heat_is_carried_in_100_nm_grains_cm-1": {"50%": 53, "90%": 196}, "percent_of_heat_by_the_lowest_three_branches_in_100_nm_grains": 62, "lattice_thermal_diffusivity_mm2_per_s": 1.6, "isochoric_heat_capacity_MJ_per_m3_K": 1.3, "heat_carriers": {"median_free_path_nm": 27, "median_speed_km_per_s": 2.4, "median_lifetime_ps": 10, "percent_of_heat_capacity_that_carries_half_the_heat": 0.89}, "frequency_below_which_heat_is_carried_cm-1": {"50%": 42, "90%": 178}, "percent_of_heat_by_frequency_cm-1": {"0 to 25": 28, "25 to 50": 33, "50 to 75": 16, "75 to 100": 5, "100 to 125": 3, "125 to 150": 1, "150 to 175": 4, "175 to 200": 4, "200 to 225": 4, "over 225": 3}, "percent_of_heat_by_branch": {"1": 16, "2": 30, "3": 27, "4": 2, "5": 2, "6": 2, "7 to 36": 22}, "modes_that_carry_the_most_heat": [{"branch": 3, "at": "q = (0, 1/5, 0)", "equivalent_wavevectors": 2, "frequency_cm-1": 18, "speed_km_per_s": 4.2, "lifetime_ps": 140, "percent_of_heat": 5.2}, {"branch": 2, "at": "q = (0, 0, 1/9)", "equivalent_wavevectors": 2, "frequency_cm-1": 16, "speed_km_per_s": 2.8, "lifetime_ps": 140, "percent_of_heat": 3.3}, {"branch": 2, "at": "q = (1/9, 0, 0)", "equivalent_wavevectors": 2, "frequency_cm-1": 15, "speed_km_per_s": 2.8, "lifetime_ps": 140, "percent_of_heat": 3.1}, {"branch": 2, "at": "q = (0, 1/5, 1/9)", "equivalent_wavevectors": 4, "frequency_cm-1": 20, "speed_km_per_s": 2.8, "lifetime_ps": 64, "percent_of_heat": 2.3}, {"branch": 3, "at": "q = (1/9, 1/5, 1/9)", "equivalent_wavevectors": 8, "frequency_cm-1": 38, "speed_km_per_s": 4.1, "lifetime_ps": 14, "percent_of_heat": 2.0}, {"branch": 2, "at": "q = (1/9, 1/5, 0)", "equivalent_wavevectors": 4, "frequency_cm-1": 19, "speed_km_per_s": 2.7, "lifetime_ps": 54, "percent_of_heat": 1.9}, {"branch": 3, "at": "q = (1/9, 1/5, 0)", "equivalent_wavevectors": 4, "frequency_cm-1": 29, "speed_km_per_s": 4.1, "lifetime_ps": 23, "percent_of_heat": 1.8}, {"branch": 3, "at": "q = (1/9, 0, 1/9)", "equivalent_wavevectors": 4, "frequency_cm-1": 32, "speed_km_per_s": 3.9, "lifetime_ps": 23, "percent_of_heat": 1.7}], "heat_capacity_weighted_anharmonic_linewidth_percent_of_frequency": 2.1, "cubic_forces_at_classical_thermal_displacements_percent_of_harmonic": 19, "four_phonon_percent_of_heat_carrying_phonons_scattering": 8, "tunnelling_percent_of_conductivity": 7}, "ground_state": {"method": "r²SCAN", "program": "dft", "energy_above_hull_meV_per_atom": 74, "magnetic_order": "none"}, "notes_on_the_results": {"notes": ["The conductivity would be 9% higher without four-phonon scattering, and 1% lower in the relaxation-time approximation.", "Our own correction for the longest sound waves, which phono3py's mesh samples poorly, gives 12% of the conductivity.", "The grains' walls are taken to scatter every phonon. The conductivity in grains includes 0.15 W/(m K) of tunnelling, which was calculated again with the walls' scattering added to the modes' widths. The values by axis within one grain include tunnelling.", "Tunnelling isn't calculated again for the mean values without four-phonon scattering and with one isotope of each element, but is held at 0.14 W/(m K).", "By the fitted force constants, the lowest optical mode at Γ is 68 cm⁻¹, with 69% of its kinetic energy on Sn and 30% on Ca (27% on Ca2); and the lowest mode of the waves that double the cell, at q = (1/2, 1/2, 0), is 39 cm⁻¹, with 52% of its kinetic energy on Sn and 48% on Ca (33% on Ca2 and 15% on Ca1). Under 40 cm⁻¹ the fit can be off by tens of cm⁻¹, and can hide a weak instability. A mode can be low because its atoms are heavy, so these shares needn't show which atom is held most loosely.", "A separate calculation of its harmonic spectrum, by frozen waves, found no imaginary mode at its own wavevectors.", "The remaining notes are on the crystal's structure and ground state.", "In r²SCAN, a gap as narrow as this crystal's is often half the real one, or less."]}, "run_times": {"this_property": ["Drawing of randomly displaced supercells: 2 s on 4 vCPUs (AMD EPYC).", "r²SCAN single point, 112 runs: from 6 s (48 atoms, 4 k-points) to 79 s (60 atoms, 12 k-points) on 16 vCPUs, summing to 39 min.", "r²SCAN single point, 10 runs (36 atoms, 6 k-points): 24 to 63 s each on 4 vCPUs (Intel Xeon), summing to 6.8 min.", "r²SCAN DFPT permittivity and Born charges with their ground state (12 atoms, 120 k-points, 960-point k-mesh for the density and further k-points of its own for the field's response): 45 s on 16 vCPUs (AMD EPYC).", "phono3py and FourPhonon, phonon Boltzmann transport with three-phonon scattering and randomly sampled four-phonon processes, after a fit of force constants to given forces (12 atoms, 810 three-phonon q-points): 5.3 min on 16 vCPUs (Intel Xeon).", "Together these used 13 vCPU-hours."]}}